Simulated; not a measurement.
{"formula": "HgHfS2", "space_group": "R3m", "property": "relaxed structure and formation energy", "method": {"name": "r²SCAN+rVV10", "program": "our DFT code"}, "notes": ["A learned potential took the relaxation's first steps, and DFT finished it. No distortion of lower symmetry was looked for, except any that an order of spins or orbitals brings, so the crystal may be unstable against one.", "The values with spin–orbit coupling rest on a further run, with no atom moved. All the others leave it out. In our tests on six compounds, our DFT code and VASP differed by 0.01 eV per atom on average in the coupling's effect on the formation energy.", "The hull is built from a list of measured and predicted phases of these elements, in the same method. Most of those were relaxed by a learned potential and then loosely by DFT, which in a few left the potential's cell as it was.", "In our tests the cohesive energies of 22 transition metals missed by 0.4 eV per atom on average, and a compound carries its elements' errors in proportion.", "A label such as S1 counts that element's sites, in the structure's order.", "The formation energy is relative to solid Hg, hcp Hf and orthorhombic S₈."], "caution": "Some of these results are doubtful; see the notes after them.", "values": {"formation_energy_eV_per_atom": -1.307, "energy_above_hull_meV_per_atom": 47, "cohesive_energy_eV_per_atom": 4.7, "band_gap_eV": 0.29, "gap_is_direct": false, "least_direct_gap_eV": 0.57, "density_g_per_cm3": 7.45, "volume_Å3_per_atom": 24.7, "magnetic_order": "none", "formation_energy_with_spin_orbit_eV_per_atom": -1.286, "band_gap_with_spin_orbit_eV": 0.29, "least_direct_gap_with_spin_orbit_eV": 0.57, "dimensions_of_bonding": 3, "is_polar": true, "nearest_neighbours_Å": {"Hf–S": 2.54, "Hg–S": 3.56}, "neighbours": {"Hg": "6 S (3 at 3.56 and 3 at 3.65 Å) and 6 Hg at 3.60 Å", "Hf": "6 S at 2.54 Å and 6 Hf at 3.60 Å [HfS₆ octahedron]", "S1": "3 Hf at 2.54 Å and 3 Hg at 3.56 Å", "S2": "3 Hf at 2.54 Å and 3 Hg at 3.65 Å"}, "lowest_mixture_of_other_formulas": [{"formula": "HfS2", "space_group": "P-3m1", "share_of_atoms": 0.75, "formation_energy_eV_per_atom": -1.806, "structure_is_from": "the Materials Project"}, {"formula": "Hg", "share_of_atoms": 0.25}], "energy_above_that_mixture_meV_per_atom": 47}, "structure": {"cell": {"a": 3.598, "c": 26.434}, "sites": [["Hg", "3a", 0, 0, 0], ["Hf", "3a", 0, 0, 0.1688], ["S", "3a", 0, 0, 0.5572], ["S", "3a", 0, 0, 0.7803]], "relaxed_in": "r²SCAN+rVV10", "before_relaxation": {"source": "a calculated one from the Alexandria database", "space_group": "Cm", "cell": {"a": 6.293, "b": 3.633, "c": 10.061, "beta": 104.62}, "sites": [["Hg", "2a", 0, 0, 0], ["Hf", "2a", 0.1362, 0, 0.5096], ["S", "2a", 0.5297, 0, 0.6587], ["S", "2a", 0.7429, 0, 0.3604]]}}, "notes_on_the_results": {"notes": ["With a gap as narrow as this crystal's, r²SCAN+rVV10 can put the wrong valley lowest, as it does in Ge.", "The crystal's relaxation began in space group Cm with 4 atoms in the primitive cell, and ended within 0.03 Å of the higher symmetry of space group R3m.", "Through its 6 S, Hg shares a face with 1 Hf, edges with 6 Hg and 3 Hf, and corners with 9 Hf. Through its 6 S, Hf shares a face with 1 Hg, edges with 3 Hg and 6 Hf, and corners with 9 Hg.", "The crystal's strongest bonds, judged by their lengths, formed layers before its relaxation, and now form a three-dimensional network. A bond that joins them, Hg–S, has shortened from 3.93 to 3.56 Å.", "Another structure of this formula, one from Alexandria in space group P2, lies 3 meV per atom above the crystal, which counts as a tie, and has nearly the same volume.", "No moments survive from a start with parallel spins.", "The band gap is indirect, from a point near k = (0.31, 0.35, 0.93) to the zone-boundary point k = (0, 0.5, 1). The least direct gap lies at the zone-boundary point k = (0, 0.5, 1). Here k is in the reciprocal axes of the conventional cell.", "In r²SCAN+rVV10, a gap as narrow as this crystal's is often half the real one, or less."], "on_the_method": {"known_error": "On compounds with a large volume per atom in our tests, it missed measured formation enthalpies by 0.06 eV per atom and volumes by 1.7% on average. Its competing phases and elements may have used any of our builds. Put on one zero, their energies agreed within 0.13 meV per atom in nine of ten, but about one magnetic run in fifty ended in another state."}}, "run_times": {"relaxation_and_ground_state": ["The learned potential PET-MAD, first guess at the structure, which DFT may not use (4 atoms): 15 s on 4 vCPUs (AMD EPYC).", "Our DFT code, r²SCAN+rVV10 single point, 5 runs (4 atoms): from 8 s (120 k-points, light settings) to 14 s (432 k-points) on 4 vCPUs (Intel Xeon), summing to 52 s.", "Our DFT code, r²SCAN+rVV10 relaxation, 2 runs (4 atoms, 192 k-points): 35 s (8 steps) and 45 s (6 steps) on 4 vCPUs (Intel Xeon).", "Our DFT code, r²SCAN+rVV10 relaxation (4 atoms, 384 k-points, 4 steps): 13 s on 16 vCPUs (AMD EPYC).", "Our DFT code, r²SCAN+rVV10 single point with band energies (4 atoms, 243 k-points, bands at 366 k-points): 6 s on 16 vCPUs (AMD EPYC).", "Our DFT code, r²SCAN+rVV10 single point with band energies, 2 runs (4 atoms, 243 k-points): 12 s (bands at 42 k-points) and 15 s (bands at 30 k-points) on 4 vCPUs (Intel Xeon).", "Our DFT code, r²SCAN+rVV10+SOC single point with band energies (4 atoms, 120 k-points, bands at 12 k-points): 24 s on 4 vCPUs (Intel Xeon).", "Together these used 18 vCPU-minutes."]}}